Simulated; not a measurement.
{"series": "Responses to fields and strains: Hf0.25Zr0.75O2 with n Ge on cation sites, in a cell of 32 formula units, stress-free", "what_changes": "the number n", "about": "These values are gathered from the members' own records, and the series may have further members that aren't given here. A pair of members is compared in the methods that have both. The methods disagree on it if two put it in opposite orders, each by more than any stated margin, and it's otherwise too close to tell if one is within that margin. Signs are counted likewise. A percentage is null where the mean size is within the margin. Agreement between methods doesn't show that they're right.", "quantities": [{"quantity": "the polar phase's mean static permittivity", "methods_and_checks": ["DFT, for one domain at 0 K, from structures that the learned potential PET-MAD proposed. Each functional has its own relaxations. Against measurements, the static permittivity of stress-free cells in r²SCAN+rVV10 had errors of −31 to +145% (8 values) in HfO2 and its alloys and −11 to +27% (6 values) in ZrO2 and its alloys."], "members": [{"member": "n = 0 (Zr24Hf8O64)", "r²SCAN+rVV10": 23.9, "r²SCAN": 24.7, "PBEsol": 25.3, "LDA": 23.6, "HSE06": 23.7}, {"member": "n = 1 (Zr24Hf7GeO64)", "r²SCAN+rVV10": 24.4, "r²SCAN": 25.3, "PBEsol": 25.7, "LDA": 24.0, "HSE06": 24.4}, {"member": "n = 2 (Zr23Hf7Ge2O64)", "r²SCAN+rVV10": 25.7, "r²SCAN": 27.0, "PBEsol": 26.8, "LDA": 24.9, "HSE06": 26.2}], "agreement": {"margin": 0.2, "all methods": {"on_each_member's_sign": {"agree": 3, "disagree": 0}, "on_each_pair's_order": {"agree": 3, "disagree": 0}}, "r²SCAN against r²SCAN+rVV10": {"on_each_member's_sign": {"agree": 3, "disagree": 0}, "on_each_pair's_order": {"agree": 3, "disagree": 0}, "mean_difference": 1.0, "mean_absolute_difference_as_percent_of_the_mean_size": 4.1, "mean_absolute_difference_in_changes_between_members_as_percent_of_their_mean_size": 27.8}, "PBEsol against r²SCAN+rVV10": {"on_each_member's_sign": {"agree": 3, "disagree": 0}, "on_each_pair's_order": {"agree": 3, "disagree": 0}, "mean_difference": 1.27, "mean_absolute_difference_as_percent_of_the_mean_size": 5.1, "mean_absolute_difference_in_changes_between_members_as_percent_of_their_mean_size": 16.7}, "LDA against r²SCAN+rVV10": {"on_each_member's_sign": {"agree": 3, "disagree": 0}, "on_each_pair's_order": {"agree": 3, "disagree": 0}, "mean_difference": -0.5, "mean_absolute_difference_as_percent_of_the_mean_size": 2.0, "mean_absolute_difference_in_changes_between_members_as_percent_of_their_mean_size": 27.8}, "HSE06 against r²SCAN+rVV10": {"on_each_member's_sign": {"agree": 3, "disagree": 0}, "on_each_pair's_order": {"agree": 3, "disagree": 0}, "mean_difference": 0.1, "mean_absolute_difference_as_percent_of_the_mean_size": 0.9, "mean_absolute_difference_in_changes_between_members_as_percent_of_their_mean_size": 38.9}}}, {"quantity": "the polar phase's e33, in C/m²", "methods_and_checks": ["DFT, for one domain at 0 K, from structures that the learned potential PET-MAD proposed. Each functional has its own relaxations. Signs are for an axis along the polarisation, as counted from the fluorite structure. This quantity wasn't checked against measurements in HfO2 or ZrO2."], "members": [{"member": "n = 0 (Zr24Hf8O64)", "r²SCAN+rVV10": -1.59, "r²SCAN": -1.43, "PBEsol": -1.5, "LDA": -1.69, "HSE06": -1.38}, {"member": "n = 1 (Zr24Hf7GeO64)", "r²SCAN+rVV10": -1.68, "r²SCAN": -1.54, "PBEsol": -1.58, "LDA": -1.76, "HSE06": -1.5}, {"member": "n = 2 (Zr23Hf7Ge2O64)", "r²SCAN+rVV10": -1.84, "r²SCAN": -1.77, "PBEsol": -1.71, "LDA": -1.85, "HSE06": -1.8}], "agreement": {"margin": 0.015, "all methods": {"on_each_member's_sign": {"agree": 3, "disagree": 0}, "on_each_pair's_order": {"agree": 3, "disagree": 0}}, "r²SCAN against r²SCAN+rVV10": {"on_each_member's_sign": {"agree": 3, "disagree": 0}, "on_each_pair's_order": {"agree": 3, "disagree": 0}, "mean_difference": 0.123, "mean_absolute_difference_as_percent_of_the_mean_size": 7.2, "mean_absolute_difference_in_changes_between_members_as_percent_of_their_mean_size": 36.0}, "PBEsol against r²SCAN+rVV10": {"on_each_member's_sign": {"agree": 3, "disagree": 0}, "on_each_pair's_order": {"agree": 3, "disagree": 0}, "mean_difference": 0.107, "mean_absolute_difference_as_percent_of_the_mean_size": 6.3, "mean_absolute_difference_in_changes_between_members_as_percent_of_their_mean_size": 16.0}, "LDA against r²SCAN+rVV10": {"on_each_member's_sign": {"agree": 3, "disagree": 0}, "on_each_pair's_order": {"agree": 3, "disagree": 0}, "mean_difference": -0.0633, "mean_absolute_difference_as_percent_of_the_mean_size": 3.7, "mean_absolute_difference_in_changes_between_members_as_percent_of_their_mean_size": 36.0}, "HSE06 against r²SCAN+rVV10": {"on_each_member's_sign": {"agree": 3, "disagree": 0}, "on_each_pair's_order": {"agree": 3, "disagree": 0}, "mean_difference": 0.143, "mean_absolute_difference_as_percent_of_the_mean_size": 8.4, "mean_absolute_difference_in_changes_between_members_as_percent_of_their_mean_size": 68.0}}}, {"quantity": "the polar phase's d33 with its plane clamped, in pm/V", "methods_and_checks": ["DFT, for one domain at 0 K, from structures that the learned potential PET-MAD proposed. Each functional has its own relaxations. Signs are for an axis along the polarisation, as counted from the fluorite structure. This quantity wasn't checked against measurements in HfO2 or ZrO2."], "members": [{"member": "n = 0 (Zr24Hf8O64)", "r²SCAN+rVV10": -4.15, "r²SCAN": -3.69, "PBEsol": -4.05, "LDA": -4.45, "HSE06": -3.43}, {"member": "n = 1 (Zr24Hf7GeO64)", "r²SCAN+rVV10": -4.37, "r²SCAN": -3.99, "PBEsol": -4.27, "LDA": -4.6, "HSE06": -3.78}, {"member": "n = 2 (Zr23Hf7Ge2O64)", "r²SCAN+rVV10": -4.76, "r²SCAN": -4.62, "PBEsol": -4.61, "LDA": -4.79, "HSE06": -4.62}], "agreement": {"margin": 0.05, "all methods": {"on_each_member's_sign": {"agree": 3, "disagree": 0}, "on_each_pair's_order": {"agree": 3, "disagree": 0}}, "r²SCAN against r²SCAN+rVV10": {"on_each_member's_sign": {"agree": 3, "disagree": 0}, "on_each_pair's_order": {"agree": 3, "disagree": 0}, "mean_difference": 0.327, "mean_absolute_difference_as_percent_of_the_mean_size": 7.4, "mean_absolute_difference_in_changes_between_members_as_percent_of_their_mean_size": 52.5}, "PBEsol against r²SCAN+rVV10": {"on_each_member's_sign": {"agree": 3, "disagree": 0}, "on_each_pair's_order": {"agree": 3, "disagree": 0}, "mean_difference": 0.117, "mean_absolute_difference_as_percent_of_the_mean_size": 2.6, "mean_absolute_difference_in_changes_between_members_as_percent_of_their_mean_size": 8.2}, "LDA against r²SCAN+rVV10": {"on_each_member's_sign": {"agree": 3, "disagree": 0}, "on_each_pair's_order": {"agree": 3, "disagree": 0}, "mean_difference": -0.187, "mean_absolute_difference_as_percent_of_the_mean_size": 4.2, "mean_absolute_difference_in_changes_between_members_as_percent_of_their_mean_size": 44.3}, "HSE06 against r²SCAN+rVV10": {"on_each_member's_sign": {"agree": 3, "disagree": 0}, "on_each_pair's_order": {"agree": 3, "disagree": 0}, "mean_difference": 0.483, "mean_absolute_difference_as_percent_of_the_mean_size": 10.9, "mean_absolute_difference_in_changes_between_members_as_percent_of_their_mean_size": 95.1}}}, {"quantity": "the tetragonal phase's mean static permittivity", "methods_and_checks": ["DFT, for one domain at 0 K, from structures that the learned potential PET-MAD proposed. Each functional has its own relaxations. Against measurements, the static permittivity of stress-free cells in r²SCAN+rVV10 had errors of −31 to +145% (8 values) in HfO2 and its alloys and −11 to +27% (6 values) in ZrO2 and its alloys."], "members": [{"member": "n = 0 (Zr24Hf8O64)", "r²SCAN+rVV10": 53.5, "r²SCAN": 65.2, "PBEsol": 56.6, "LDA": 42.8, "HSE06": 56.9}, {"member": "n = 1 (Zr24Hf7GeO64)", "r²SCAN+rVV10": 46.0, "r²SCAN": 55.7, "PBEsol": 47.6, "LDA": 36.5, "HSE06": 49.3}, {"member": "n = 2 (Zr23Hf7Ge2O64)", "note": "Its own record lists a doubt. In r²SCAN+rVV10 the tetragonal cell would deform if it were wholly free, so its permittivity is only that of a held cell. The other methods weren't tested for that.", "PBEsol": 45.4, "LDA": 35.0, "HSE06": 52.0}]}, {"quantity": "the monoclinic phase's mean static permittivity", "methods_and_checks": ["DFT, for one domain at 0 K, from structures that the learned potential PET-MAD proposed. Each functional has its own relaxations. Against measurements, the static permittivity of stress-free cells in r²SCAN+rVV10 had errors of −31 to +145% (8 values) in HfO2 and its alloys and −11 to +27% (6 values) in ZrO2 and its alloys."], "members": [{"member": "n = 0 (Zr24Hf8O64)", "r²SCAN+rVV10": 19.1, "r²SCAN": 19.5, "PBEsol": 20.0, "LDA": 19.0, "HSE06": 18.7}, {"member": "n = 1 (Zr24Hf7GeO64)", "r²SCAN+rVV10": 19.2, "r²SCAN": 19.6, "PBEsol": 20.0, "LDA": 19.0, "HSE06": 18.9}, {"member": "n = 2 (Zr23Hf7Ge2O64)", "r²SCAN+rVV10": 19.2, "r²SCAN": 19.8, "PBEsol": 20.0, "LDA": 18.9, "HSE06": 19.0}], "agreement": {"margin": 0.2, "all methods": {"on_each_member's_sign": {"agree": 3, "disagree": 0}, "on_each_pair's_order": {"agree": 0, "disagree": 0, "too_close_to_tell": 3}}, "r²SCAN against r²SCAN+rVV10": {"on_each_member's_sign": {"agree": 3, "disagree": 0}, "on_each_pair's_order": {"agree": 0, "disagree": 0, "too_close_to_tell": 3}, "mean_difference": 0.467, "mean_absolute_difference_as_percent_of_the_mean_size": 2.4, "mean_absolute_difference_in_changes_between_members_as_percent_of_their_mean_size": null}, "PBEsol against r²SCAN+rVV10": {"on_each_member's_sign": {"agree": 3, "disagree": 0}, "on_each_pair's_order": {"agree": 0, "disagree": 0, "too_close_to_tell": 3}, "mean_difference": 0.833, "mean_absolute_difference_as_percent_of_the_mean_size": 4.3, "mean_absolute_difference_in_changes_between_members_as_percent_of_their_mean_size": null}, "LDA against r²SCAN+rVV10": {"on_each_member's_sign": {"agree": 3, "disagree": 0}, "on_each_pair's_order": {"agree": 0, "disagree": 0, "too_close_to_tell": 3}, "mean_difference": -0.2, "mean_absolute_difference_as_percent_of_the_mean_size": 1.0, "mean_absolute_difference_in_changes_between_members_as_percent_of_their_mean_size": null}, "HSE06 against r²SCAN+rVV10": {"on_each_member's_sign": {"agree": 3, "disagree": 0}, "on_each_pair's_order": {"agree": 0, "disagree": 0, "too_close_to_tell": 3}, "mean_difference": -0.3, "mean_absolute_difference_as_percent_of_the_mean_size": 1.6, "mean_absolute_difference_in_changes_between_members_as_percent_of_their_mean_size": null}}}]}